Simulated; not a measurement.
{"material": "amorphous Si₉₃Ti₇ oxide", "nominal_atomic_percent": {"O": 66.67, "Si": 31.0, "Ti": 2.33}, "how_its_cells_were_made": "The learned potential PET-MAD-S 1.6 cooled 6 melts of about 100 atoms (starting temperature 4300 to 4500 K) at 95 to 99 K/ps, with its pressure corrected to DFT's, to 45% of their starting temperature, and then to 300 K in a few ps. VASP, in r²SCAN+rVV10 without spin, then relaxed each glass's atoms and volume at 0 K. Springs kept the hot anions from pairing. So fast a quench leaves more disorder than a real glass has, and the composition may really crystallise or unmix.", "cell": "Number 5 of 6. One cell's values scatter about the glass's.", "atoms_in_the_cell": {"O": 68, "Si": 31, "Ti": 3}, "structure": {"method": "A learned potential's quench, last relaxed in r²SCAN+rVV10 by our DFT code.", "cubic_cell_side_angstrom": 11.414, "positions_angstrom": {"O": [[1.48, 10.8, 10.66], [6.62, 8.54, 1.4], [0.45, 9.61, 1.27], [7.16, 6.04, 0.63], [8.68, 3.19, 7.94], [6.37, 2.54, 4.38], [8.15, 1.17, 3.19], [5.29, 4.03, 0.25], [10.62, 0.88, 2.35], [1.85, 4.34, 5.62], [0.22, 4.14, 10.22], [4.71, 0.66, 6.66], [0.53, 2.47, 0.74], [9.77, 8.15, 4.82], [7.38, 4.25, 10.14], [10.08, 5.64, 4.21], [3.57, 5.89, 4.39], [2.67, 3.7, 11.04], [10.34, 10.04, 10.7], [7.26, 5.41, 7.87], [8.87, 8.16, 0.38], [6.73, 11.38, 8.29], [1.45, 8.51, 7.89], [3.39, 7.22, 6.87], [9.28, 10.96, 8.31], [7.22, 0.52, 5.76], [6.34, 7.24, 6.41], [10.43, 1.43, 6.9], [5.68, 4.75, 3.21], [0.64, 6.2, 8.66], [4.54, 8.33, 11.22], [5.95, 11.32, 3.61], [8.27, 3.98, 3.23], [0.8, 8.21, 10.42], [2.77, 4.25, 7.86], [8.81, 10.67, 1.38], [7.81, 10.23, 10.41], [10.79, 3.45, 2.94], [11.22, 3.82, 7.62], [10.91, 7.51, 2.55], [3.05, 0.17, 8.68], [5.4, 6.08, 10.07], [3.67, 3.21, 3.94], [2.05, 8.05, 2.49], [1.94, 8.08, 5.13], [10.7, 10.27, 6.2], [5.17, 8.26, 8.64], [0.47, 11.24, 8.31], [0.31, 9.67, 3.83], [4.11, 9.41, 4.17], [3.71, 2.26, 1.53], [1.32, 1.88, 9.68], [3.49, 0.49, 3.48], [2.89, 10.13, 6.53], [4.52, 7.47, 2.38], [2.98, 7.04, 9.57], [1.5, 1.99, 3.09], [9.59, 5.32, 9.08], [3.4, 4.82, 1.9], [7.65, 8.89, 8.13], [7.23, 4.95, 5.32], [4.98, 4.93, 6.55], [5.83, 9.74, 6.5], [2.24, 1.46, 6.55], [8.36, 7.04, 2.76], [9.73, 3.39, 5.42], [9.33, 10.55, 3.96], [4.55, 10.1, 1.73]], "Si": [[3.19, 0.23, 7.04], [11.14, 4.93, 8.93], [3.11, 1.98, 3.03], [8.94, 9.76, 0.05], [4.52, 7.43, 9.88], [8.21, 4.51, 8.79], [5.01, 8.58, 1.33], [7.75, 7.4, 1.3], [7.88, 10.36, 8.81], [0.44, 9.64, 11.09], [6.3, 5.12, 11.01], [0.6, 8.7, 2.57], [6.43, 5.64, 6.53], [10.56, 11.3, 7.42], [6.12, 11.31, 6.79], [0.14, 2.19, 2.28], [9.75, 7.09, 3.59], [9.25, 0.1, 2.68], [1.49, 7.5, 9.15], [1.59, 0.31, 9.35], [1.22, 3.03, 10.82], [10.4, 9.65, 4.75], [4.06, 4.7, 3.38], [9.72, 4.1, 3.94], [6.87, 4.04, 4.02], [9.92, 2.94, 6.94], [6.23, 8.48, 7.43], [3.8, 3.71, 0.78], [2.42, 8.56, 6.58], [4.52, 10.67, 3.25], [6.92, 1.02, 4.23]], "Ti": [[1.71, 3.22, 6.94], [3.29, 7.81, 3.76], [3.26, 5.47, 6.4]]}}, "density": {"method": "The volume that VASP's r²SCAN+rVV10 gave after the learned potential's quench.", "known_error": "It was 4% from the measured density (root mean square) in 45 oxide glasses and dense films.", "g_per_cm3": 2.35}, "thermal_conductivity": {"method": "Calculated by the harmonic theory of Allen and Feldman, in r²SCAN+rVV10 without spin, by our plane-wave PAW DFT code. That relaxed the cell's atoms again at its volume, to 0.003 eV/Å, and found its force constants by perturbation theory, at 500 eV and Γ. They were interpolated to 4×4×4 wavevectors, with the long-ranged forces of the Born charges. A mode's diffusivity sums its couplings to the others by the heat flux, and we gave that sum's delta function a Gaussian's standard deviation of 1.4 meV, which is four spacings of the lower half of the modes. The modes have Bose–Einstein statistics, and the structure is frozen at every temperature. Anharmonicity, the long free paths of sound waves, any electrons' heat and a film's interfaces are left out.", "known_error": "It usually reads low, and it failed its check on films. For about 55 bulk oxide glasses at room temperature, it gave a median 0.8 of the measured value, and 0.65 to 1.1 for eight in ten. About a quarter of those were measured as diffusivities, which we multiplied by our own heat capacities. For 19 oxide and nitride films the median was 0.8 too, but that range was 0.5 to 1.6, and it predicted the changes between one laboratory's films no better than assuming none. In–Zn and In–Ga–Zn oxides read 0.45 to 0.75, and no oxide of Hf or Zr could be checked. Other temperatures are nearly unchecked, and the cold values can be much lower still, as Si₃N₄'s was at 100 K.", "at_300_k_w_per_m_k": 1.03, "along_x_y_and_z_at_300_k_w_per_m_k": [1.05, 1.0, 1.04], "by_temperature_w_per_m_k": {"100 K": 0.534, "150 K": 0.731, "200 K": 0.865, "250 K": 0.961, "300 K": 1.03, "400 K": 1.13, "500 K": 1.19, "600 K": 1.23}}, "dielectric_response": {"method": "Perturbation theory in r²SCAN+rVV10 by our DFT code, on a shifted 2×2×2 mesh, with the ions' part from the harmonic modes at Γ. One soft mode can dominate that part in a cell.", "known_error": "These weren't themselves checked against measurements. In 356 oxide cells both constants were a median 2% above those of a method in VASP, whose static constant erred by about 25% against measured oxides. That one was 1.6 to 1.8 times too high for five of nine films with much La or Zr, and only 0.4 to 0.6 of the four highest measured constants, those of Nb₂O₅, SrTa₂O₆, LaLuO₃ and a bismuth borate.", "electronic_dielectric_constant": 2.31, "static_dielectric_constant": 4.38, "mean_born_charges_e": {"O": -1.67, "Si": 3.31, "Ti": 3.61}}, "run_times": ["r²SCAN+rVV10 relaxation, perturbation theory with a field and Allen–Feldman sums in our DFT code (102 atoms): 606 s on 16 vCPUs (AMD EPYC)."]}